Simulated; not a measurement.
{"formula": "NaZn5", "space_group": "P6/mmm", "property": "optical response and colour of a metal", "method": {"name": "r²SCAN", "program": "dft", "known_error": "In our tests on 21 metals, its reflectance near 633 nm missed the measured one by 4 percentage points in the median, but by 19 to 28 in copper, TiN and AuAl₂, and in an earlier test by 38 in VN."}, "notes": ["The spectrum is that of independent particles, without local fields or spin–orbit coupling. The free electrons' damping isn't calculated, but taken as 0.1 eV. The transitions between bands are smeared by 0.1 eV, and their lifetimes, which would smooth peaks and dips, are left out.", "A reflectance is a flat surface's at normal incidence, and the colour is that of its mirror reflection in daylight. They and ε are means over polarisations. The film is free-standing and has that mean ε, and the sunlight is AM1.5G. The sphere is far smaller than the wavelength, and a value for a range is a mean over photon energy. The dip is the lowest clear local minimum from 390 to 750 nm, and its place is only rough.", "The lowest plasmon is taken as the first energy at which ε₁ rises through zero with an ε₂ under 2, or under 5 if that zero is sharp. The strongest peak of energy loss can lie far higher. Over 8 eV ε₁ often grazes zero, so the plasmon can be many eV wide, and another zero could have counted. Its energy hasn't been tested against measurement."], "values": {"unscreened_plasma_energy_of_free_electrons_eV": 6.42, "least_unscreened_plasma_energy_over_polarisations_eV": 6.0, "polarisation_of_plasmon_and_onset": "along c", "lowest_plasmon_eV": 11.36, "interband_onset_eV": null, "reflectance_percent": {"450 nm": 66, "550 nm": 67, "633 nm": 74, "650 nm": 78}, "permittivity_at_633_nm": {"ε1": -17, "ε2": 12}, "dip_in_reflectance": {"wavelength_nm": 600, "reflectance_percent": 63}, "interband_ε2": {"0.5 eV": 44, "0.75 eV": 48, "1 eV": 58, "1.25 eV": 54, "1.5 eV": 36, "2 eV": 11, "3 eV": 13, "5 eV": 2.5}, "plasmonic_quality_−ε1/ε2_at_633_nm": 1.4, "colour_CIELAB": {"L*": 86, "a*": 0, "b*": 1, "C*": 1}, "sunlight_absorbed_by_an_opaque_piece_percent": 25, "daylight_through_a_10_nm_film_percent": 25, "width_of_hyperbolic_range_eV": 0.0, "absorption_of_a_small_sphere_in_water_um2_per_um3": {"400 to 700 nm": 15, "700 to 1350 nm": 2.2}, "mean_interband_ε2_from_800_to_2500_nm": 50}, "structure": {"cell": {"a": 5.224, "c": 4.222}, "sites": [["Na", "1a", 0, 0, 0], ["Zn", "2c", "1/3", "2/3", 0], ["Zn", "3g", 0.5, 0, 0.5]], "relaxed_in": "r²SCAN", "starting_structure": "a calculated one from the Open Quantum Materials Database"}, "ground_state": {"method": "r²SCAN", "program": "dft", "energy_above_hull_meV_per_atom": 33, "magnetic_order": "none"}, "notes_on_the_results": {"notes": ["The free electrons' plasma energy is 6.42 eV (6.0 across c and 7.2 along c). The plasmon is given for light polarised along c, where the crystal conducts best. That polarisation's ε₁ first rises through zero at 2.05 eV, but with an ε₂ of 7.3 that is too damped to count as a plasmon. The lowest zero that is sharp, or has little loss, is the plasmon at 11.36 eV.", "Up to 8 eV, the mean ε₂ of the transitions between bands has local peaks of 59 at 1.0 eV and 18 at 2.4 eV. For light polarised along c, the ε₂ of the transitions between bands is already over 1 at 0.3 eV, the lowest energy that is looked at, so no onset is given. A clear window, in which it stays under 1 just above the plasmon, is looked for only where the plasmon lies under 5 eV.", "At 633 nm, by axis, ε is −22 + 15i across c and −6.5 + 6.7i along c. Depending on the polarisation, it reflects 80% across c and 62% along c, a contrast of 18 points.", "Between 0.5 and 5 eV, a small sphere of it in water absorbs with its most prominent peak at 2.00 eV, where its cross-section for each volume is 15 μm² per μm³ and ε is −3.6 + 6.7i for the polarisation that absorbs most. By 5 eV that cross-section has risen further, to 137. The sphere's plasmon needs ε₁ near −3.5 and a small ε₂.", "From 2.05 eV to 2.33 eV, ε₁ is negative for one polarisation and positive for another, and that is the widest of several such stretches. But to count as hyperbolic it has to be larger in size than ε₂ in both, and no such range is 0.05 eV wide. Within that stretch it comes nearest at 2.16 eV, where ε is −16 + 13i across c and 10 + 15i along c."]}, "run_times": {"this_property": ["r²SCAN single point with independent-particle optics (6 atoms, 810 k-points, 67 bands, k·p interpolation between the k-points): 37 s on 4 vCPUs (Intel Xeon)."]}}